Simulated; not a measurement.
{"formula": "La2TiRh3P4", "space_group": "P-4m2", "property": "electric field gradients and quadrupole couplings", "method": {"name": "r²SCAN", "program": "dft", "known_error": "In our tests on 74 crystals, 83 quadrupole couplings of various elements lay typically 10% from the measured ones, and within 25% four times in five, though small ones can be far off."}, "notes": ["The gradients are for atoms at rest. Vzz is the tensor's principal value of largest size. A coupling is the size of eQVzz/h, for the isotope's tabulated quadrupole moment Q (Stone, IAEA, INDC(NDS)-0833, 2021). A site's number counts its element's sites in the structure's order."], "caution": "Some of these results are doubtful; see the notes after them.", "values": {"sites": {"La": {"Vzz_1e21_V_per_m2": -2.14, "asymmetry": 0.97, "Vzz_axis": "along c (towards a neighbouring Rh)", "isotope": "139La", "quadrupole_coupling_size_MHz": 10.7, "highest_NQR_line_MHz": 2.06}, "Ti": {"Vzz_1e21_V_per_m2": 1.7, "asymmetry": 0.0, "isotope": "49Ti", "quadrupole_coupling_size_MHz": 10.2, "highest_NQR_line_MHz": 2.18}, "Rh1": {"Vzz_1e21_V_per_m2": 2.88, "asymmetry": 0.0}, "Rh2": {"Vzz_1e21_V_per_m2": -2.62, "asymmetry": 0.83}, "P1": {"Vzz_1e21_V_per_m2": -3.9, "asymmetry": 0.0}, "P2": {"Vzz_1e21_V_per_m2": -4.14, "asymmetry": 0.0}, "P3": {"Vzz_1e21_V_per_m2": -3.48, "asymmetry": 0.24}}}, "structure": {"cell": {"a": 4.219, "c": 9.839}, "sites": [["La", "2g", 0, 0.5, 0.2672], ["Ti", "1a", 0, 0, 0], ["Rh", "1b", 0.5, 0.5, 0], ["Rh", "2g", 0, 0.5, 0.6052], ["P", "1c", 0.5, 0.5, 0.5], ["P", "1d", 0, 0, 0.5], ["P", "2g", 0, 0.5, 0.8617]], "relaxed_in": "r²SCAN", "starting_structure": "a calculated one from the Alexandria database"}, "ground_state": {"method": "r²SCAN", "program": "dft", "energy_above_hull_meV_per_atom": 88, "magnetic_order": "none"}, "notes_on_the_results": {"notes": ["At Ti, Rh1, Rh2, P1, P2 and P3, a coarser mesh of k-points may change the gradient by up to a quarter, or by 0.04 × 10²¹ V/m² where it is small.", "Where the asymmetry is near 1, Vzz's sign and axis say little."]}, "run_times": {"this_property": ["r²SCAN single point with electric field gradients, 2 runs (10 atoms): 16 s (1,152 k-points) and 26 s (2,250 k-points) on 16 vCPUs (AMD EPYC)."]}}